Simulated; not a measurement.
{"step": "SiH3Cl* → SiH2Cl* + H*", "covered_by": "(EtCp)*, 3 in the cell, or 1.9 a nm²", "abbreviations": {"EtCp": "ethylcyclopentadienyl, C7H9"}, "face": "CoSi(100)", "about": "Part of a network of reactions for the thermal atomic layer deposition of CoSi on itself. The slab was cut from the crystal at rev-vdW-DF2's lattice (a = 4.419 Å), and is 7.5 Å thick, with its lowest 50% of atoms held and Co and Si outermost. In rev-vdW-DF2 it had the lowest surface energy, by only 1 to 3%, of 29 endings of 6 low-index faces that aren't polar, each in its smallest cell, at chemical potentials midway between those of the film's equilibria with its two neighbouring solids. In rev-vdW-DF2's tests of this slab with Cl, CO and an adatom, a finer k-mesh than the energies' moved an energy of adsorption by up to 0.008 eV (0.5%), a wider cell (where the site was the same) by 0.005 eV (0.3%), and more held layers by 0.01 eV (0.7%), where the percentages are of those energies' mean size. The clean slab has no moment in rev-vdW-DF2, but r²SCAN+rVV10 has a magnetic state that is 20 meV an atom lower, which isn't used.", "method": "Plane-wave PAW DFT in our DFT code. rev-vdW-DF2 made the structures and vibrations, from starts that learned potentials proposed, and r²SCAN+rVV10, optB88-vdW and RPBE are single points on those structures. optB88-vdW is close kin to rev-vdW-DF2, so their agreement shows little. RPBE has no dispersion, so it binds large fragments too weakly, to the slab and to each other. A star marks what is adsorbed. Energies are electronic, with no zero-point energy unless they say so. PET-MAD ran with D3 dispersion. The slab is Co64Si64, with its lowest 64 atoms held, in a cell of 1.56 nm² by 25 Å, with a dipole correction. Its k-mesh is 2×2 shifted for structures and 2×2 shifted for energies, which are extrapolated from a Gaussian smearing of 0.2 eV. Each energy had a search for lower electronic states. rev-vdW-DF2's also tested for a magnet, and the other methods have spin only where it found one. In a bond or a structure the slab's atoms are marked (s) and the layer's (l), and z is from the slab's highest atom under the layer alone. Atoms count as bonded within 1.22 times the sum of their covalent radii plus 0.1 Å, and hollows of different stacking aren't told apart. Wavenumbers are with the slab held still, so by the reduced mass the stretch of a bond to one of its atoms is too low, by up to about half where that atom is much the lighter. The layer is held still too, so the stretch of a heavy atom's bond to one of its light atoms can be several times too low. The layer's copies are spectators, and whatever the equation names is added to them. Every structure has that same count, which stay whole on the slab but are arranged anew, and its energy is taken against the layer alone, as its own search arranged it, which needn't be the lowest way. What is added can squeeze the spectators into the rest of a small cell, which can cost more than on a wide face at this coverage. Only a metal atom that is added, bare or in a complex, may bond to spectators, and not if one of its ligands is their like. Any other bond to one counts as another species, and so as another step. Whether such a layer would form, or last at a process's temperature, isn't tested here. Each reactant and product is at its lowest found, in a cell of its own with the whole layer. But SiH3Cl* was sought by landing the free molecule, so a lower form may lie behind a barrier. A path may pass through such a form, and the values still count from the given one.", "the_layer_alone_in_rev-vdW-DF2": {"copies_by_their_bonds": {"C to 1 Co (×2); C to 1 Si": 3}}, "search": "The learned potential PET-MAD began 18 scans and 40 guesses with the bonds half made, tried tops in 80 further arrangements of the spectators, and refined the lowest. DFT tried 3 of its lowest paths, and a lower one may exist. Moves between sites, of the spectators too, are taken to be faster than the step.", "known_errors": ["Against 15 barriers of small molecules on Ru, Rh, Ir and NiAl, derived from measurements (three are those of functionals that match molecular beams, one of them RPBE), the mean absolute error was 0.41 eV (46% of the mean size) in rev-vdW-DF2, 0.50 (55%) in r²SCAN+rVV10, 0.35 (39%) in optB88-vdW and 0.16 (18%) in RPBE. On average rev-vdW-DF2 put the 7 from the gas 0.56 eV (77%) too low, the 5 splittings on the surface 0.29 eV (31%) too low and the 3 recombinations 0.28 eV (22%) too high. In rev-vdW-DF2, 29 differences between them of over 0.2 eV (0.87 on average) were 58% off, and 86% had the right sign. So rev-vdW-DF2 missed our pass mark (0.2 eV and 25%, with differences under 50% off and 85% right in sign). RPBE met it. Trends between faces are barely tested. No measured case had a halogen, a precursor or a large ligand, or was on Mo or a silicide.", "That check is of clean faces. Among spectators only two values were checked, water's binding among O on Ru and CO's barrier to burning among O on Rh (with 0.44 of a layer, against the measured 0.5), and the mean absolute error was 0.18 eV (20% of the mean size) in rev-vdW-DF2, 0.33 (37%) in r²SCAN+rVV10, 0.18 (21%) in optB88-vdW and 0.27 (30%) in RPBE. These are too few for a pass.", "A lower arrangement may exist. A fragment that is no step's reactant has seldom had such a start.", "Of 161 random states and tops on covered faces, a search twice as long from another seed found one lower by over 0.1 eV for 29 (18%), by 1.12 eV at most, and only a higher one for 25. It found one for 1 of the 2 that had none.", "In 14 random cases with no spin in the narrower cells, VASP's r²SCAN+rVV10 gave the saddles' heights over their two ends within 0.008 eV of this program's on average (1.0% of their mean size), and 0.04 eV at worst."], "outcome": "The top is a saddle that was converged on DFT's forces, with a negative curvature along its mode. DFT relaxations from its two sides gave the structures before and after it. Those could stop at 0.05 eV/Å, so either may be a shelf and no true minimum.", "top_above_the_reactants_eV": {"covered": {"rev-vdW-DF2": 0.47, "r²SCAN+rVV10": 0.51, "optB88-vdW": 0.48, "RPBE": 0.41, "range": "0.10 eV, 21% of their mean size (0.04 eV without RPBE)"}}, "top_above_the_free_molecule_eV": {"covered": {"rev-vdW-DF2": -1.17, "r²SCAN+rVV10": -1.29, "optB88-vdW": -1.14, "RPBE": -0.25, "range": "1.04 eV, 108% of their mean size (0.15 eV without RPBE)", "signs": "agree"}, "clean": {"rev-vdW-DF2": -1.22, "r²SCAN+rVV10": -1.4, "optB88-vdW": -1.12, "RPBE": -0.39}}, "top_above_the_products_eV": {"covered": {"rev-vdW-DF2": 0.48, "r²SCAN+rVV10": 0.65, "optB88-vdW": 0.36, "RPBE": 0.41, "range": "0.29 eV, 61% of their mean size (0.29 eV without RPBE)"}, "clean": {"rev-vdW-DF2": 0.52, "r²SCAN+rVV10": 0.63, "optB88-vdW": 0.41, "RPBE": 0.43}}, "reaction_energy_eV": {"covered": {"rev-vdW-DF2": -0.01, "r²SCAN+rVV10": -0.14, "optB88-vdW": 0.12, "RPBE": 0.0, "range": "0.26 eV, of values near zero (0.26 eV without RPBE)", "signs": "differ"}}, "rise_of_the_top_from_the_clean_face_eV": {"rev-vdW-DF2": 0.06, "r²SCAN+rVV10": 0.11, "optB88-vdW": -0.02, "RPBE": 0.14, "range": "0.16 eV, of values near zero (0.13 eV without RPBE)", "signs": "too near zero to tell"}, "entrance": "PET-MAD pressed the molecule through the layer onto the slab and lifted it off in several ways, and DFT relaxed only the highest point of the lowest one or two, with the height of its centre held and springs that keep its bonds from stretching far, which can raise it. A point whose layer then moved by over 0.8 Å is passed over, so the easiest way in may be lower. It lay 6.1 Å from the slab, and at -0.12 eV against the free molecule in rev-vdW-DF2. So no clear barrier over the gas was seen, but the potential may hide one further in. The layer moved by up to 0.4 Å in that relaxation, so a point further in may lie higher.", "rates": {"about": "By transition-state theory, at kT/h over the highest in free energy of the top and the two sides, with no tunnelling, diffusion or count of equivalent paths. Where two fragments meet, a constant is per site, and is to be multiplied by both coverages. The adsorbate's atoms vibrate harmonically on a rigid slab, with imaginary modes and those under 50 cm⁻¹ raised to that, which understates the entropy of what is loosely bound. They leave out the layer's own vibrations and the entropy of its arrangements.", "°C": [200, 300, 400], "forward": {"rev-vdW-DF2_zero_point_change_to_the_top_eV": -0.07, "rev-vdW-DF2_prefactor_over_the_top_at_300_°C_per_s": "1.8e+13", "log10_rate_constant_per_s": {"rev-vdW-DF2": [8.9, 9.8, 10.3], "r²SCAN+rVV10": [8.5, 9.4, 10.1], "optB88-vdW": [8.9, 9.7, 10.3], "RPBE": [9.6, 10.3, 10.8], "range": [1.1, 0.9, 0.7], "range_without_RPBE": [0.4, 0.4, 0.2]}}, "backward": {"rev-vdW-DF2_zero_point_change_to_the_top_eV": 0.0, "rev-vdW-DF2_prefactor_over_the_top_at_300_°C_per_s": "1.1e+13", "log10_rate_constant_per_s": {"rev-vdW-DF2": [7.9, 8.8, 9.5], "r²SCAN+rVV10": [6.1, 7.3, 8.2], "optB88-vdW": [9.2, 9.9, 10.4], "RPBE": [8.7, 9.5, 10.0], "range": [3.1, 2.6, 2.2], "range_without_RPBE": [3.1, 2.6, 2.2]}}, "from_the_gas": {"about": "Of an ideal gas that is trapped at every collision, and then either leaves or takes this step, on 15 sites a nm². It assumes a free way to where the path begins, which may be a ready hole in the layer, so the real chance may be orders of magnitude lower.", "collisions_per_site_and_s_at_10_Pa": [9900.0, 9000.0, 8300.0], "log10_chance_per_collision_if_the_way_in_is_free": {"rev-vdW-DF2": [0.0, 0.0, 0.0], "r²SCAN+rVV10": [0.0, 0.0, 0.0], "optB88-vdW": [0.0, 0.0, 0.0], "RPBE": [-0.9, -1.2, -1.5], "range": [0.9, 1.2, 1.5], "range_without_RPBE": [0.0, 0.0, 0.0]}}}, "in_rev-vdW-DF2": {"apart": {"SiH3Cl*": "Si to 1 Co; H to 1 Co; Cl to 1 Co", "H*": "H to 1 Co", "SiH2Cl*": "Si to 2 Co and 1 Si; H to 1 Co; Cl to 1 Co"}, "along_the_path": {"before": {"eV_against_the_top_on_the_structures_mesh": -0.3, "parting_Si1–H4_Å": 1.85, "bonded": "Si to 1 Co; H to 1 Co; Cl to 1 Co"}, "top": {"eV_against_the_top_on_the_structures_mesh": 0.0, "parting_Si1–H4_Å": 2.6, "bonded": "Si to 1 Co; H to 1 Co; Cl to 1 Co"}, "after": {"eV_against_the_top_on_the_structures_mesh": -0.03, "parting_Si1–H4_Å": 2.86, "bonded": "Si to 1 Co; H to 2 Co; Cl to 1 Co"}}, "at_the_top": {"bonds_to_the_slab_Å": {"Si1–Co(s)": [2.23], "H4–Co(s)": [1.55], "Cl5–Co(s)": [2.42]}, "own_bonds_Å": {"Si1–H2": 1.51, "Si1–H3": 1.51, "Si1–Cl5": 2.29}, "bader_charge_e": -0.38, "bader_charges_e": {"Si1": 1.81, "H2": -0.65, "H3": -0.65, "H4": -0.21, "Cl5": -0.68}, "work_function_eV": {"the_layer_alone": 4.06, "with_it": 4.19}, "wavenumbers_cm-1": "460i 95 96 116 175 285 307 424 464 641 738 934 1665 2030 2065", "to_the_nearest_spectators_Å": ["H4–H(l) 2.29", "Cl5–H(l) 2.49", "H2–H(l) 2.93"], "structure_Å": "Si1 0.00 0.00 1.98; H2 -0.94 0.90 2.76; H3 0.94 -0.50 3.05; H4 2.10 0.82 0.70; Cl5 -1.38 -1.82 2.07; Co(s) 0.74 0.59 -0.03; Co(s) -2.30 -2.41 -0.09; H(l) 2.81 2.51 2.07; H(l) -3.79 -1.35 2.47; H(l) -1.10 3.79 2.29"}}, "notes": ["Some of the clean face's values are from a cell of another width."], "doubts": ["Some of these results are doubtful; see the notes after them."], "notes_on_the_results": {"doubts": ["On PET-MAD 6 of 56 starts of SiH3Cl* broke up, so it may split where it reaches the slab, as most of those starts put it in a ready hole in the layer. Its state is only the lowest that stayed whole."]}, "run_times": ["a search for a fragment's layers with the learned potential PET-MAD (288 atoms): 15,707 s on 16 vCPUs (AMD EPYC).", "anneals by molecular dynamics, and relaxations with a learned potential, and not DFT (176 atoms): 137 s on one shared H100.", "relaxations with a learned potential, and not DFT (176 atoms): 2 s on one shared H100.", "rev-vdW-DF2 relaxation of a slab in our DFT code, 4 runs (176 atoms): 297 to 622 s each on 16 vCPUs (AMD EPYC).", "rev-vdW-DF2 single point on a slab in our DFT code, with a search for lower electronic states, 4 runs (176 to 181 atoms): 99 to 3,667 s each on 16 vCPUs (AMD EPYC, Intel Xeon).", "a search for a fragment's poses with the learned potential PET-MAD (133 atoms): 544 s on 16 vCPUs (AMD EPYC).", "a search for a step's saddles with the learned potential PET-MAD, 2 runs (133 to 181 atoms): 1,229 to 2,843 s each on 16 vCPUs (AMD EPYC, Intel Xeon).", "a search for a fragment's poses among spectators with the learned potential PET-MAD (181 atoms): 2,083 s on 16 vCPUs (Intel Xeon).", "rev-vdW-DF2 search for a saddle and its ends in our DFT code, with the learned potential PET-MAD choosing the steps (181 atoms): 1,979 s on 16 vCPUs (Intel Xeon).", "r²SCAN+rVV10 single point on a slab in our DFT code, with a search for lower electronic states, 2 runs (176 to 181 atoms): 273 to 634 s each on 16 vCPUs (AMD EPYC, Intel Xeon).", "optB88-vdW single point on a slab in our DFT code, with a search for lower electronic states, 2 runs (176 to 181 atoms): 111 to 198 s each on 16 vCPUs (Intel Xeon).", "RPBE single point on a slab in our DFT code, with a search for lower electronic states, 2 runs (176 to 181 atoms): 51 to 63 s each on 16 vCPUs (AMD EPYC, Intel Xeon).", "rev-vdW-DF2 force constants of an adsorbate by finite differences in our DFT code (181 atoms): 2,973 s on 16 vCPUs (Intel Xeon)."]}